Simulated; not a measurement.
{"formula": "Ni2(SeO3)(SeO4)", "space_group": "Cm", "property": "orbital make-up of the electronic states", "method": {"name": "r²SCAN+U+rVV10 (U = 2.4 eV on Ni), with Löwdin's projections of the states", "program": "our DFT code", "known_error": "In our tests on eleven compounds of Cr to Ni, VASP's U, which acts on other orbitals than our DFT code's, gave the d states 1 to 9 points more of the valence edge, in one made the lowest empty state another band's, and moved the d states' centre up by up to 0.4 eV and the anion's p down by up to 0.6 in the five where those were compared, while another choice of orbitals often changes a share by 10 to 60% of itself."}, "notes": ["Our DFT code projects the states on free atoms' orbitals, made orthogonal by Löwdin's method, and our own script averages over energy, so counts and shares are approximate.", "A shell's centre is the mean energy of the middle 80% of its filled states, over all its element's atoms, and its marks are the means around their 10% and 90% points. Its count includes its share of the bonds, so a formally empty shell has one too.", "What a shell has below the lowest energy that is counted, as in the 2s bands of N, O and F, is left out, so its count can be short.", "Energies are from the valence-band top, and states are counted down to −12 eV. A shell may have gaps between its marks, so its centre is a mean and needn't be a level. Weight in a distant band can pull a mark far out, and the centre too.", "The U lowers the filled states of the shell that it acts on and raises the empty ones, so these figures depend on its size.", "The shares of the highest filled and the lowest empty state are means over any states that are degenerate with them. Those within 0.3 eV can differ, since a flatter band nearby can outweigh that state.", "The rest of the states lies in shells that aren't named, such as most elements' outer s, or in no orbital, as between the atoms. Most metals' empty p shells aren't projected on, so their neighbours' counts and shares take in part of that weight.", "These states are calculated without spin–orbit coupling, which would split Se 4p.", "The remaining notes are on the crystal's structure and ground state.", "In our tests on oxides of divalent Mn or Ni, the gap in r²SCAN with a U was mostly too narrow, by up to 1.8 eV.", "r²SCAN+U+rVV10 can choose the wrong magnetic order, or give one to a crystal that really has none."], "structure": {"cell": {"a": 5.786, "b": 8.47, "c": 6.969, "beta": 94.07}, "sites": [["Ni", "4b", 0, 0.1882, 0], ["Se", "2a", 0.2399, 0, 0.2815], ["Se", "2a", 0.755, 0, 0.7218], ["O", "2a", 0.041, 0, 0.7846], ["O", "2a", 0.6744, 0, 0.498], ["O", "2a", 0.9586, 0, 0.1792], ["O", "4b", 0.1822, 0.3361, 0.8378], ["O", "4b", 0.3143, 0.1614, 0.1509]], "relaxed_in": "r²SCAN+U+rVV10 (U = 2.4 eV on Ni)", "starting_structure": "a calculated one from the Alexandria database"}, "values": {"filled_shells": {"Ni 3d": {"electrons_per_atom": 8.2, "centre_eV": -2.4, "lower_mark_eV": -4.9, "upper_mark_eV": -0.6}, "Se 4p": {"electrons_per_atom": 1.7, "centre_eV": -5.13, "lower_mark_eV": -6.8, "upper_mark_eV": -1.5}, "O 2p": {"electrons_per_atom": 4.9, "centre_eV": -2.86, "lower_mark_eV": -6.6, "upper_mark_eV": -0.5}}, "shares_within_0.3_eV_of_the_valence_band_top_percent": {"O 2p": 67, "Ni 3d": 26, "Se 4p": 3, "the rest": 5}, "shares_within_0.3_eV_of_the_conduction_band_bottom_percent": {"Ni 3d": 60, "O 2p": 16, "Se 4p": 8, "the rest": 16}, "shares_of_the_highest_filled_state_percent": {"O 2p": 66, "Ni 3d": 22, "Se 4p": 5, "the rest": 7}, "shares_of_the_lowest_empty_state_percent": {"Ni 3d": 51, "O 2p": 19, "Se 4p": 11, "the rest": 19}}, "ground_state": {"method": "r²SCAN+U+rVV10", "program": "our DFT code", "energy_above_hull_meV_per_atom": 147, "magnetic_order": "antiferromagnetic"}, "run_times": {"this_property": ["Our DFT code, r²SCAN+U+rVV10 single point with density of states (11 atoms, 144 k-points, 1,152-point k-mesh for the density of states, spin-polarised): 2.6 min on 16 vCPUs (AMD EPYC)."]}}